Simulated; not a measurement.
{"formula": "Mn4Co5Zn", "space_group": "P4/mmm", "property": "magnetocrystalline anisotropy and orbital moments", "method": {"name": "r²SCAN with spin–orbit coupling, in the projected form, by second variation, summed by tetrahedra", "program": "dft", "known_error": "On 20 ferromagnetic metals in our tests, given their measured structures and orders, it had the measured easy direction for 16 and the anisotropy constant within a factor of two for 10, but another order can reverse its sign. r²SCAN has no unique form for spins that can tilt. On 60 random magnets with small cells, in the DFT code but with smearing, older PAW data and coarser k-meshes, the spin–orbit part in its multicollinear form, which we trust less, differed from the projected form's by a median of 21%, and had the other sign for 6. In the projected form, second variation came within 10% of self-consistent runs for 56 of the 58 of those that had both."}, "notes": ["These values belong to the calculated collinear order, which may well not be the real one, and another order would have others.", "The anisotropy is for 0 K, and includes the dipolar energy. We haven't tested the orbital moments against measurements.", "The remaining notes are on the crystal's structure and ground state.", "r²SCAN puts the magnetic metals Cr, Fe and Co too low in energy beside many of their compounds, so one that has been made can seem unstable, most of all where that element is among its competing phases.", "r²SCAN can give a metal moments that are too large, or that the real one lacks, and can choose the wrong order.", "r²SCAN's large moments on Mn made several metals' volumes over 5% too large in our tests."], "caution": "The crystal's structure or ground state is in some doubt; see the notes after the results.", "structure": {"cell": {"a": 2.859, "c": 14.074}, "sites": [["Mn", "2g", 0, 0, 0.1002], ["Mn", "2g", 0, 0, 0.3006], ["Co", "1c", 0.5, 0.5, 0], ["Co", "2h", 0.5, 0.5, 0.1999], ["Co", "2h", 0.5, 0.5, 0.3978], ["Zn", "1b", 0, 0, 0.5]], "relaxed_in": "r²SCAN", "starting_structure": "a calculated one from the Alexandria database"}, "values": {"anisotropy_constant_MJ_per_m3": -1.21, "anisotropy_energy_meV_per_magnetic_atom": -0.097, "easy_plane_at_right_angles_to": "c", "direction_is_clear_of_the_k_point_error": true, "orbital_moments_μB": {"spins along c": {"Mn1": 0.014, "Mn2": 0.015, "Co1": 0.025, "Co2": 0.023, "Co3": 0.037}, "spins along a": {"Mn1": 0.013, "Mn2": 0.011, "Co1": 0.027, "Co2": 0.025, "Co3": 0.046}}}, "ground_state": {"method": "r²SCAN", "program": "dft", "energy_above_hull_meV_per_atom": 97, "magnetic_order": "antiferromagnetic", "kind_of_order_is_decided_in_this_method": false}, "notes_on_the_results": {"notes": ["In the calculated order, spins are parallel out to 2.86 Å, and opposed in all of the Co3–Co3 pairs at 2.88 Å and in none of the Co2–Co3 pairs at 3.99 Å. An element's sites are numbered as they come in the structure. The real crystal's pattern can be another.", "Spin–orbit coupling is added to the collinear state by second variation. In r²SCAN the spin moments within atomic spheres are Mn1 ±3.03, Mn2 ±3.00, Co1 ±1.17, Co2 ±1.11, Co3 ±1.19 μB. The magnetic atoms are taken to be those of Mn1, Mn2, Co1, Co2 and Co3.", "The spins lie in the plane at right angles to c. Along c they cost 0.097 meV per magnetic atom more, so K = −1.21 MJ/m³, to within about 0.04 from the k-points and how they are summed.", "In meV per magnetic atom, the energy along a less that along c is made of +0.014 from spin–orbit coupling in second variation with smearing, −0.002 from removing the smearing and −0.108 from the dipolar fields between the atoms (without a sample's shape). Half the change in each element's spin–orbit energy is Mn −0.014, Co +0.028, Zn −0.001. That splits what two elements cause together equally between them, and would add up to the first part if second order were exact.", "Orbital moments are means over a site's atoms, projected on orthogonalised (Löwdin) atomic orbitals, in second variation, and positive where parallel to the atom's spin.", "The dipolar part is summed over the spin density of the run without spin–orbit coupling. It leaves out each atom's field on itself, taking an atom to be all the points that lie nearest to it.", "In its projected form, r²SCAN sees the spin density only along the direction that is being tested, so a tilt of the spins away from that direction has no exchange field.", "The finest k-mesh has 1,296 points. The directions' energies are summed on it by tetrahedra, which have no smearing but converge more slowly with the k-mesh. The density, the spin and orbital moments and the elements' shares have a Gaussian smearing of 0.1 eV. The PAW data and the cutoff, of 561 eV, are the defaults of the DFT code.", "The remaining notes are on the crystal's structure and ground state.", "The magnetic order is undecided, since the lowest states are too close to rank with confidence."]}, "run_times": {"this_property": ["r²SCAN single point (20 atoms, 162 k-points, spin-polarised): 15 s on 8 vCPUs (Intel Xeon).", "NumPy and SciPy, dipolar sum over the spin density: 5 s on 8 vCPUs (Intel Xeon).", "r²SCAN single point with force-theorem magnetic anisotropy, continued from the converged state, 2 runs (20 atoms, 162 k-points, spin-polarised): 69 s and 3.7 min (1,296-point k-mesh for the non-self-consistent bands) on 8 vCPUs (Intel Xeon).", "Together these used 42 vCPU-minutes."]}}